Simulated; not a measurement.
{"formula": "LiEu3O4", "space_group": "Pnma", "property": "band gap", "method": {"name": "HSE06, without phonons or spin–orbit coupling", "program": "our DFT code", "known_error": "In our tests on three rock-salt chalcogenides of divalent europium, HSE06's gap was 1 to 1.5 eV narrower than the measured one, and we have no test on its other compounds."}, "notes": ["With divalent europium this gap depends on the code: VASP's is usually about 0.3 eV narrower than our DFT code's.", "HSE06's band edges were sought on its k-mesh, at points where the ground state's bands lie at or near their edges, and where its own levels pointed to a narrower gap. So a place that symmetry doesn't fix is usually taken from those bands, and is only rough.", "HSE06 with spin–orbit coupling isn't set up here for magnets.", "Coordinates of k are in the reciprocal axes of the conventional cell.", "The remaining notes are on the crystal's structure and ground state.", "r²SCAN can make the volume of a compound of divalent Eu 5% too small.", "r²SCAN can choose the wrong magnetic order in a metal."], "caution": "The crystal's structure or ground state is in some doubt; see the notes after the results.", "values": {"band_gap_eV": 0.1, "gap_type": "direct", "valence_top_at": "near k = (0.08, 0.46, 0.08)", "conduction_bottom_at": "near k = (0.08, 0.46, 0.08)", "least_direct_gap_eV": 0.1, "band_gap_with_spin_orbit_eV": null}, "structure": {"cell": {"a": 11.367, "b": 3.447, "c": 11.62}, "sites": [["Li", "4c", 0.1531, 0.25, 0.0959], ["Eu", "4c", 0.1313, 0.25, 0.574], ["Eu", "4c", 0.3591, 0.25, 0.7969], ["Eu", "4c", 0.3991, 0.25, 0.3899], ["O", "4c", 0.022, 0.25, 0.3844], ["O", "4c", 0.2394, 0.25, 0.9614], ["O", "4c", 0.2693, 0.25, 0.2181], ["O", "4c", 0.4449, 0.25, 0.6059]], "relaxed_in": "r²SCAN", "starting_structure": "a measured one from the Crystallography Open Database"}, "ground_state": {"method": "r²SCAN", "program": "our DFT code", "energy_above_hull_meV_per_atom": 0, "band_gap_eV": 0.0, "magnetic_order": "ferromagnetic"}, "notes_on_the_results": {"notes": ["Both edges belong to the majority spin.", "The remaining notes are on the crystal's structure and ground state.", "Its Eu has a moment of about 6 μB, which marks it as trivalent, or nearly so. The real trivalent ion has no moment in its ground state, since its orbital moment, which is left out here, cancels its spin. r²SCAN also puts its one empty majority-spin 4f level at or just above the Fermi level, which closes any real gap or makes it far too narrow.", "r²SCAN puts europium's filled 4f states too high, which often closes a gap, and then makes its magnetic order unreliable. In that functional the crystal's electrons nearly fill whole bands, so the real one may well be a semiconductor."]}, "run_times": {"this_property": ["Our DFT code, HSE06 single point with band energies, 3 runs (32 atoms, 32 k-points, spin-polarised): from 3.9 min (bands at 8 k-points) to 5.6 min (bands at 6 k-points) on 32 vCPUs, summing to 15 min.", "Our DFT code, PBEsol+U single point, 2 runs (32 atoms, 6 k-points, spin-polarised): 2.9 to 7.2 min each on 4 vCPUs.", "Our DFT code, PBEsol+U search for the lowest filling of the orbitals (32 atoms, 6 k-points, spin-polarised, light settings): 17 min on 4 vCPUs (Intel Xeon 6975P-C).", "Our DFT code, HSE06 single point with band energies (32 atoms, 32 k-points, bands at 8 k-points, spin-polarised): 60 min on 32 vCPUs (AMD EPYC).", "Together these used 42 vCPU-hours."]}}